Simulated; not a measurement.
{"series": "The ions of WOₙ(OH)2, in the gas", "what_changes": "the number of O ligands, n", "about": "These values are gathered from the members' own records, and the series may have further members that aren't given here. A pair of members is compared in the methods that have both. The methods disagree on it if two put it in opposite orders, each by more than any stated margin, and it's otherwise too close to tell if one is within that margin. Signs are counted likewise. A percentage is null where the mean size is within the margin. Agreement between methods doesn't show that they're right.", "quantities": [{"quantity": "the vertical ionisation energy, in eV", "methods_and_checks": ["Single points in PySCF, in a triple-zeta basis with diffuse functions (quadruple zeta for CCSD(T)), on ωB97X-D3(BJ) structures, with a shared spin–orbit shift and, unless the value is vertical, zero-point energy. A member may never have been made. The check that follows covers only the members that are marked as within it. On 24 measured vertical ionisation energies of transition metals' compounds (d⁰ and d¹⁰ halides and oxides, metallocenes and two carbonyls), ωB97M-V is off by a mean of 0.22 eV (2.3%), which passes the limit of 5% that was set beforehand, as do its trends."], "members": [{"member": "W(OH)2", "note": "The methods disagree on the spin of W(OH)2: the singlet is lower in r²SCAN-D4, by up to 0.12 eV. The relaxed W(OH)2 is taken as the triplet in every method.", "ωB97M-V": 7.26, "PBE0-D3(BJ)": 6.86, "r²SCAN-D4": 6.63, "B2GP-PLYP-D3(BJ)": 7.04, "CCSD(T)": 7.02}, {"member": "WO(OH)2", "ωB97M-V": 8.13, "PBE0-D3(BJ)": 7.94, "r²SCAN-D4": 7.79, "B2GP-PLYP-D3(BJ)": 7.95, "CCSD(T)": 8.03}, {"member": "WO2(OH)2", "note": "In the reference determinant of B2GP-PLYP-D3(BJ), WO2(OH)2⁺ at the neutral's structure is a mixture of spins (⟨S²⟩ is 0.91, against 0.75 for a pure doublet), which makes B2GP-PLYP-D3(BJ) less sure.", "ωB97M-V": 11.27, "PBE0-D3(BJ)": 11.07, "r²SCAN-D4": 10.94, "B2GP-PLYP-D3(BJ)": 11.58, "CCSD(T)": 11.35}], "agreement": {"margin": 0.05, "all methods": {"on_each_member's_sign": {"agree": 3, "disagree": 0}, "on_each_pair's_order": {"agree": 3, "disagree": 0}}, "PBE0-D3(BJ) against ωB97M-V": {"on_each_member's_sign": {"agree": 3, "disagree": 0}, "on_each_pair's_order": {"agree": 3, "disagree": 0}, "mean_difference": -0.263, "mean_absolute_difference_as_percent_of_the_mean_size": 3.0, "mean_absolute_difference_in_changes_between_members_as_percent_of_their_mean_size": 5.2}, "r²SCAN-D4 against ωB97M-V": {"on_each_member's_sign": {"agree": 3, "disagree": 0}, "on_each_pair's_order": {"agree": 3, "disagree": 0}, "mean_difference": -0.433, "mean_absolute_difference_as_percent_of_the_mean_size": 4.9, "mean_absolute_difference_in_changes_between_members_as_percent_of_their_mean_size": 7.5}, "B2GP-PLYP-D3(BJ) against ωB97M-V": {"on_each_member's_sign": {"agree": 3, "disagree": 0}, "on_each_pair's_order": {"agree": 3, "disagree": 0}, "mean_difference": -0.03, "mean_absolute_difference_as_percent_of_the_mean_size": 2.7, "mean_absolute_difference_in_changes_between_members_as_percent_of_their_mean_size": 13.2}, "CCSD(T) against ωB97M-V": {"on_each_member's_sign": {"agree": 3, "disagree": 0}, "on_each_pair's_order": {"agree": 3, "disagree": 0}, "mean_difference": -0.0867, "mean_absolute_difference_as_percent_of_the_mean_size": 1.6, "mean_absolute_difference_in_changes_between_members_as_percent_of_their_mean_size": 8.0}}}, {"quantity": "the adiabatic ionisation energy, in eV", "methods_and_checks": ["Single points in PySCF, in a triple-zeta basis with diffuse functions (quadruple zeta for CCSD(T)), on ωB97X-D3(BJ) structures, with a shared spin–orbit shift and, unless the value is vertical, zero-point energy. A member may never have been made. Each ion has the lowest form that any start reached. Other isomers weren't searched for, and may lie lower. The check that follows covers only the members that are marked as within it. On 23 measured adiabatic ionisation energies of transition metals' compounds (small oxides, carbonyls, Cp compounds and three monofluorides), ωB97M-V is off by a mean of 0.22 eV (2.9%), which passes the limit of 5% that was set beforehand, as do its trends."], "members": [{"member": "W(OH)2", "note": "The methods disagree on the spin of W(OH)2: the singlet is lower in r²SCAN-D4, by up to 0.12 eV. The relaxed W(OH)2 is taken as the triplet in every method.", "ωB97M-V": 7.22, "PBE0-D3(BJ)": 6.82, "r²SCAN-D4": 6.6, "B2GP-PLYP-D3(BJ)": 7.01, "CCSD(T)": 6.99}, {"member": "WO(OH)2", "ωB97M-V": 7.95, "PBE0-D3(BJ)": 7.76, "r²SCAN-D4": 7.64, "B2GP-PLYP-D3(BJ)": 7.8, "CCSD(T)": 7.92}, {"member": "WO2(OH)2", "ωB97M-V": 10.67, "PBE0-D3(BJ)": 10.55, "r²SCAN-D4": 10.5, "B2GP-PLYP-D3(BJ)": 10.85, "CCSD(T)": 10.83}], "agreement": {"margin": 0.05, "all methods": {"on_each_member's_sign": {"agree": 3, "disagree": 0}, "on_each_pair's_order": {"agree": 3, "disagree": 0}}, "PBE0-D3(BJ) against ωB97M-V": {"on_each_member's_sign": {"agree": 3, "disagree": 0}, "on_each_pair's_order": {"agree": 3, "disagree": 0}, "mean_difference": -0.237, "mean_absolute_difference_as_percent_of_the_mean_size": 2.7, "mean_absolute_difference_in_changes_between_members_as_percent_of_their_mean_size": 8.1}, "r²SCAN-D4 against ωB97M-V": {"on_each_member's_sign": {"agree": 3, "disagree": 0}, "on_each_pair's_order": {"agree": 3, "disagree": 0}, "mean_difference": -0.367, "mean_absolute_difference_as_percent_of_the_mean_size": 4.3, "mean_absolute_difference_in_changes_between_members_as_percent_of_their_mean_size": 13.0}, "B2GP-PLYP-D3(BJ) against ωB97M-V": {"on_each_member's_sign": {"agree": 3, "disagree": 0}, "on_each_pair's_order": {"agree": 3, "disagree": 0}, "mean_difference": -0.06, "mean_absolute_difference_as_percent_of_the_mean_size": 2.1, "mean_absolute_difference_in_changes_between_members_as_percent_of_their_mean_size": 11.3}, "CCSD(T) against ωB97M-V": {"on_each_member's_sign": {"agree": 3, "disagree": 0}, "on_each_pair's_order": {"agree": 3, "disagree": 0}, "mean_difference": -0.0333, "mean_absolute_difference_as_percent_of_the_mean_size": 1.6, "mean_absolute_difference_in_changes_between_members_as_percent_of_their_mean_size": 11.3}}}, {"quantity": "the adiabatic electron affinity, in eV", "methods_and_checks": ["Single points in PySCF, in a triple-zeta basis with diffuse functions (quadruple zeta for CCSD(T)), on ωB97X-D3(BJ) structures, with a shared spin–orbit shift and, unless the value is vertical, zero-point energy. A member may never have been made. Each ion has the lowest form that any start reached. Other isomers weren't searched for, and may lie lower. The check that follows covers only the members that are marked as within it. On 36 measured adiabatic electron affinities of transition metals' compounds (mostly oxides and carbonyls, with only two halides), ωB97M-V is off by a mean of 0.20 eV (9.8%), which passes the limit of 12% that was set beforehand, as do its trends."], "members": [{"member": "W(OH)2", "note": "The methods disagree on the spin of W(OH)2: the singlet is lower in r²SCAN-D4, by up to 0.12 eV. The relaxed W(OH)2 is taken as the triplet in every method.", "ωB97M-V": 0.36, "PBE0-D3(BJ)": 0.49, "r²SCAN-D4": 0.53, "B2GP-PLYP-D3(BJ)": 0.35, "CCSD(T)": 0.52}, {"member": "WO(OH)2", "ωB97M-V": 0.84, "PBE0-D3(BJ)": 0.89, "r²SCAN-D4": 0.86, "B2GP-PLYP-D3(BJ)": 0.84, "CCSD(T)": 0.91}, {"member": "WO2(OH)2", "ωB97M-V": 1.12, "PBE0-D3(BJ)": 0.99, "r²SCAN-D4": 0.91, "B2GP-PLYP-D3(BJ)": 0.88, "CCSD(T)": 1.06}], "agreement": {"margin": 0.05, "all methods": {"on_each_member's_sign": {"agree": 3, "disagree": 0}, "on_each_pair's_order": {"agree": 2, "disagree": 0, "too_close_to_tell": 1}}, "PBE0-D3(BJ) against ωB97M-V": {"on_each_member's_sign": {"agree": 3, "disagree": 0}, "on_each_pair's_order": {"agree": 3, "disagree": 0}, "mean_difference": 0.0167, "mean_absolute_difference_as_percent_of_the_mean_size": 13.4, "mean_absolute_difference_in_changes_between_members_as_percent_of_their_mean_size": 34.2}, "r²SCAN-D4 against ωB97M-V": {"on_each_member's_sign": {"agree": 3, "disagree": 0}, "on_each_pair's_order": {"agree": 2, "disagree": 0, "too_close_to_tell": 1}, "mean_difference": -0.00667, "mean_absolute_difference_as_percent_of_the_mean_size": 17.2, "mean_absolute_difference_in_changes_between_members_as_percent_of_their_mean_size": 50.0}, "B2GP-PLYP-D3(BJ) against ωB97M-V": {"on_each_member's_sign": {"agree": 3, "disagree": 0}, "on_each_pair's_order": {"agree": 2, "disagree": 0, "too_close_to_tell": 1}, "mean_difference": -0.0833, "mean_absolute_difference_as_percent_of_the_mean_size": 10.8, "mean_absolute_difference_in_changes_between_members_as_percent_of_their_mean_size": 31.6}, "CCSD(T) against ωB97M-V": {"on_each_member's_sign": {"agree": 3, "disagree": 0}, "on_each_pair's_order": {"agree": 3, "disagree": 0}, "mean_difference": 0.0567, "mean_absolute_difference_as_percent_of_the_mean_size": 12.5, "mean_absolute_difference_in_changes_between_members_as_percent_of_their_mean_size": 28.9}}}, {"quantity": "the peak of the total cross section for ionisation by electrons, in Å²", "methods_and_checks": ["The binary-encounter-Bethe (BEB) model, on PySCF's Hartree–Fock orbitals with its threshold moved to DFT's ionisation energy, or on G₀W₀'s levels from ωB97X-D3(BJ). Both have core potentials beyond Ne. On 1 measured peak cross section of a transition metal's compound, BEB on Hartree–Fock's levels is off by 0.30 Å² (2.0%), but that is too few to judge."], "members": [{"member": "W(OH)2", "note": "The methods disagree on the spin of W(OH)2: the singlet is lower in r²SCAN-D4, by up to 0.12 eV. The relaxed W(OH)2 is taken as the triplet in every method.", "BEB on Hartree–Fock's levels": 8.87, "BEB on G₀W₀'s levels": 10.9}, {"member": "WO(OH)2", "BEB on Hartree–Fock's levels": 9.29, "BEB on G₀W₀'s levels": 10.9}, {"member": "WO2(OH)2", "BEB on Hartree–Fock's levels": 9.47, "BEB on G₀W₀'s levels": 11.3}], "agreement": {"BEB on G₀W₀'s levels against BEB on Hartree–Fock's levels": {"on_each_member's_sign": {"agree": 3, "disagree": 0}, "on_each_pair's_order": {"agree": 2, "disagree": 0, "too_close_to_tell": 1}, "mean_difference": 1.82, "mean_absolute_difference_as_percent_of_the_mean_size": 19.8, "mean_absolute_difference_in_changes_between_members_as_percent_of_their_mean_size": 70.0}}}, {"quantity": "the mean static electronic polarisability, in Å³", "methods_and_checks": ["ωB97M-V without its VV10 term, in PySCF, with all electrons in x2c-TZVPPall and diffuse functions. The polarisability is the electronic part alone, from the dipole in small static fields. The check that follows covers only the members that are marked as within it. On 16 measured polarisabilities (of hydrides, halides, three metallocenes and OsO4), ωB97M-V is off by a mean of 0.31 Å³ (3.6%), which passes the limit of 6% that was set beforehand, as do its trends."], "members": [{"member": "W(OH)2", "note": "The methods disagree on the spin of W(OH)2: the singlet is lower in r²SCAN-D4, by up to 0.12 eV. The relaxed W(OH)2 is taken as the triplet in every method.", "ωB97M-V": 9.4}, {"member": "WO(OH)2", "ωB97M-V": 8.21}, {"member": "WO2(OH)2", "ωB97M-V": 7.66}]}]}